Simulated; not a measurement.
{"formula": "Ca2WO5", "space_group": "C2", "property": "spin–orbit splittings at the band edges", "method": {"name": "r²SCAN with spin–orbit coupling", "program": "dft", "known_error": "In our tests on 11 semiconductors with no atom heavier than tellurium, r²SCAN's split-off energies were typically 5% under the measured ones (in Carrier and Wei, arXiv:cond-mat/0403409), while its gaps are usually too narrow, and its spin splittings have had only one test against measurement (Sakano et al., arXiv:1205.3005)."}, "notes": ["The bands, and so the gap, were made self-consistent with spin–orbit coupling, with no atom moved.", "The ground state's gap with the coupling is from another run, whose band edges were sought in another way.", "Coordinates of k are in the reciprocal axes of the conventional cell.", "The remaining notes are on the crystal's structure and ground state.", "In a wide-gap oxide of Ti, V, Nb, Ta, Mo or W, the gap in r²SCAN is typically 0 to 15% below the measured edge of absorption, by our tests."], "caution": "The crystal's structure or ground state is in some doubt; see the notes after the results.", "values": {"r²SCAN_gap_without_the_coupling_eV": 3.94, "r²SCAN_gap_with_the_coupling_eV": 3.86, "valence_top_at": "zone-boundary point k = (1, 0, −0.5)", "conduction_bottom_at": "near k = (0.21, 0, 0.35)", "valence_spin_splitting_meV": 0, "valence_spin_splitting_coefficient_α_eV_Å": "under 0.05", "conduction_spin_splitting_meV": 78, "conduction_spin_splitting_coefficient_α_eV_Å": 0.32}, "structure": {"cell": {"a": 10.569, "b": 4.235, "c": 6.499, "beta": 124.26}, "sites": [["Ca", "4c", 0.1921, 0, 0.7394], ["W", "2a", 0, 0.0601, 0], ["O", "2a", 0, 0.4825, 0], ["O", "4c", 0.0452, 0.9807, 0.3191], ["O", "4c", 0.2108, -0.0009, 0.1251]], "relaxed_in": "r²SCAN", "starting_structure": "a calculated one from the Alexandria database"}, "ground_state": {"method": "r²SCAN", "program": "dft", "energy_above_hull_meV_per_atom": 71, "magnetic_order": "none"}, "notes_on_the_results": {"notes": ["Without the coupling, neither edge is a threefold level that lies clear of the other bands, so no split-off energy is given.", "Spins at the valence edge: the band's two branches lie within 1 meV of each other. Near the zone-boundary point k = (1, 0, −0.5) they have no splitting that is linear in k, or one with a coefficient under 0.05 eV Å.", "Spins at the conduction edge: the band's two branches lie 78 meV apart. The edge lies 0.151 Å⁻¹ from the zone-boundary point k = (0, 0, 0.5), where time reversal makes them meet, and 27 meV lower than the band there. Near that point they part by 2αk, with a linear coefficient α of 0.32 eV Å along [3 0 −2] and next to nothing across it. The spins keep mostly to one axis, along [1 0 0]. Their component along it makes up 98% of their squared length, with each direction of k weighted by its splitting squared.", "The remaining notes are on the crystal's structure and ground state.", "Another structure of this formula, one from the Materials Project in space group P2_1/c, lies 29 meV per atom below the crystal."]}, "run_times": {"this_property": ["r²SCAN+SOC single point with band energies (8 atoms, 72 k-points, with a search for the band edges): 76 s on 16 vCPUs (AMD EPYC)."]}}